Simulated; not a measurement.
{"formula": "Hf4NiZn", "space_group": "P4/mcc", "property": "orbital make-up of the electronic states", "method": {"name": "r²SCAN, with Löwdin's projections of the states", "program": "our DFT code", "known_error": "In our tests on 61 crystals, our DFT code and VASP agreed within 0.05 eV on a centre and 1 point on a share nine times in ten, but another choice of orbitals often changes a share by 10 to 60% of itself, and typically moves a centre by 0.1 eV, or by 0.3 for an early metal's d and 0.7 for a metal's p."}, "notes": ["Our DFT code projects the states on free atoms' orbitals, made orthogonal by Löwdin's method, and our own script averages over energy, so counts and shares are approximate.", "A shell's centre is the mean energy of the middle 80% of its filled states, over all its element's atoms, and its marks are the means around their 10% and 90% points. Its count includes its share of the bonds, so a formally empty shell has one too.", "In our tests against measurement (in arXiv:1505.05245 and arXiv:2007.11150), r²SCAN put the d states of Zn and Cd 1.6 to 3.2 eV too high.", "Energies are from the Fermi level, and states are counted down to −12 eV, or −17 for Hf 5d and Zn 3d. A shell may have gaps between its marks, so its centre is a mean and needn't be a level. Weight in a distant band can pull a mark far out, and the centre too.", "Densities of states are of both spins, and are converged to about 5%, except beside narrow peaks and in dips. Those at the Fermi level are averaged over about 0.1 eV, so beside a steep edge they take in its tail.", "The rest of the states lies in shells that aren't named, such as most elements' outer s, or in no orbital, as between the atoms. Most metals' empty p shells aren't projected on, so their neighbours' counts and shares take in part of that weight.", "These states are calculated without spin–orbit coupling, which would split Hf 5d."], "values": {"filled_shells": {"Hf 5d": {"electrons_per_atom": 3.2, "centre_eV": -1.58, "lower_mark_eV": -4.1, "upper_mark_eV": -0.2}, "Ni 3d": {"electrons_per_atom": 8.8, "centre_eV": -2.57, "lower_mark_eV": -3.5, "upper_mark_eV": -1.4}, "Zn 3d": {"electrons_per_atom": 9.9, "centre_eV": -7.36, "lower_mark_eV": -7.7, "upper_mark_eV": -7.1}}, "states_at_the_fermi_level_per_eV_per_atom": 1.21, "mean_states_per_eV_per_atom_in_ranges_from_the_fermi_level": {"−1.5 to 0 eV": 1.03, "−0.3 to 0 eV": 1.14, "0 to 0.3 eV": 1.18, "0 to 1.5 eV": 0.83}, "shares_at_the_fermi_level_percent": {"Hf 5d": 78, "Ni 3d": 5, "the rest": 17}, "states_at_the_fermi_level_per_eV_per_atom_of_its_element": {"Hf 5d": 1.41, "Ni 3d": 0.34, "Zn 3d": 0.023}}, "structure": {"cell": {"a": 6.589, "c": 5.128}, "sites": [["Hf", "8m", 0.1501, 0.3318, 0], ["Ni", "2a", 0, 0, 0.25], ["Zn", "2c", 0.5, 0.5, 0.25]], "relaxed_in": "r²SCAN", "starting_structure": "a calculated one from the Alexandria database"}, "ground_state": {"method": "r²SCAN", "program": "our DFT code", "energy_above_hull_meV_per_atom": 45, "magnetic_order": "none"}, "notes_on_the_results": {"notes": ["Within 1.5 eV of the Fermi level the density of states, per eV and atom and averaged over about 0.1 eV, is highest (1.38) at −0.45 eV. It stays above half of that from −1.08 to +0.68 eV. Within 1.5 eV of the Fermi level it is lowest (0.52) at −1.25 eV."]}, "run_times": {"this_property": ["Our DFT code, r²SCAN single point with density of states (12 atoms, 252 k-points, 1,300-point k-mesh for the density of states): 41 s on 16 vCPUs (Intel Xeon)."]}}